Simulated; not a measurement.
{"formula": "AlSnF5", "space_group": "Immm", "property": "spin–orbit splittings at the band edges", "method": {"name": "r²SCAN with spin–orbit coupling", "program": "dft", "known_error": "In our tests on 11 semiconductors with no atom heavier than tellurium, r²SCAN's split-off energies were typically 5% under the measured ones (in Carrier and Wei, arXiv:cond-mat/0403409), while its gaps are usually too narrow, and its spin splittings have had only one test against measurement (Sakano et al., arXiv:1205.3005)."}, "notes": ["The bands, and so the gap, were made self-consistent with spin–orbit coupling, with no atom moved.", "The crystal has an inversion, which with time reversal keeps every level twofold, so no band's spins are split.", "Coordinates of k are in the reciprocal axes of the conventional cell.", "The remaining notes are on the crystal's structure and ground state.", "The gap of a halide in r²SCAN is typically 25 to 35% too narrow, by our tests."], "values": {"r²SCAN_gap_without_the_coupling_eV": 4.09, "r²SCAN_gap_with_the_coupling_eV": 4.04, "valence_top_at": "zone-boundary point k = (0.5, 0.5, 0)", "conduction_bottom_at": "zone-boundary point k = (0, 0.5, 0.5)", "valence_spin_splitting_meV": 0, "valence_spin_splitting_coefficient_α_eV_Å": 0, "conduction_spin_splitting_meV": 0, "conduction_spin_splitting_coefficient_α_eV_Å": 0}, "structure": {"cell": {"a": 3.73, "b": 6.815, "c": 8.168}, "sites": [["Al", "2a", 0, 0, 0], ["Sn", "2c", 0.5, 0.5, 0], ["F", "2b", 0, 0.5, 0.5], ["F", "4g", 0, 0.2676, 0], ["F", "4i", 0, 0, 0.2168]], "relaxed_in": "r²SCAN", "starting_structure": "a calculated one from the Materials Project"}, "ground_state": {"method": "r²SCAN", "program": "dft", "energy_above_hull_meV_per_atom": 97, "magnetic_order": "none"}, "notes_on_the_results": {"notes": ["Without the coupling, neither edge is a threefold level that lies clear of the other bands, so no split-off energy is given."]}, "run_times": {"this_property": ["r²SCAN+SOC single point with band energies (7 atoms, 96 k-points, with a search for the band edges over many further k-points): 6 s on 16 vCPUs (AMD EPYC)."]}}